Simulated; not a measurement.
{"formula": "Au6Sn2Sb", "space_group": "C2/m", "property": "electric field gradients and quadrupole couplings", "method": {"name": "r²SCAN", "program": "dft", "known_error": "These runs use's own PAW data, which differ from the ground state's."}, "notes": ["The gradients are for atoms at rest. Vzz is the tensor's principal value of largest size. A coupling is the size of eQVzz/h, for the isotope's tabulated quadrupole moment Q (Stone, IAEA, INDC(NDS)-0833, 2021). A site's number counts its element's sites in the structure's order.", "Spin–orbit coupling is left out, which can move the gradients at and beside Au, Sn and Sb. In our tests it moved some heavy elements' by next to nothing, and Bi's in Bi₂Se₃ by over half."], "caution": "Some of these results are doubtful; see the notes after them.", "values": {"sites": {"Au1": {"Vzz_1e21_V_per_m2": -7.92, "asymmetry": 0.8, "Vzz_axis": "along a (along its bonds to Au and Sn)", "isotope": "197Au", "quadrupole_coupling_size_MHz": 105, "highest_NQR_line_MHz": 57.6}, "Au2": {"Vzz_1e21_V_per_m2": -12.5, "asymmetry": 0.65, "Vzz_axis": "along a (along its bonds to Au and Sn)", "isotope": "197Au", "quadrupole_coupling_size_MHz": 165, "highest_NQR_line_MHz": 88.0}, "Au3": {"Vzz_1e21_V_per_m2": -11.6, "asymmetry": 0.5, "Vzz_axis": "along a (along its bonds to Au and Sb)", "isotope": "197Au", "quadrupole_coupling_size_MHz": 154, "highest_NQR_line_MHz": 80.0}, "Sn": {"Vzz_1e21_V_per_m2": -11.8, "asymmetry": 0.39}, "Sb": {"Vzz_1e21_V_per_m2": -8.07, "asymmetry": 0.63, "isotope": "121Sb", "quadrupole_coupling_size_MHz": 106, "highest_NQR_line_MHz": 29.8}}}, "structure": {"cell": {"a": 8.454, "b": 5.208, "c": 8.7, "beta": 104.52}, "sites": [["Au", "4i", 0.05, 0, 0.6738], ["Au", "4i", 0.2806, 0, 0.3107], ["Au", "4i", 0.33, 0, 0.9778], ["Sn", "4i", 0.3797, 0, 0.6481], ["Sb", "2a", 0, 0, 0]], "relaxed_in": "r²SCAN", "starting_structure": "a calculated one from the Alexandria database"}, "ground_state": {"method": "r²SCAN", "program": "dft", "energy_above_hull_meV_per_atom": 71, "magnetic_order": "none"}, "notes_on_the_results": {"notes": ["By Löwdin's projections in the DFT code, Au1's d orbitals hold 9.70 electrons, and dxy + dx²−y² − (dxz + dyz)/2 − dz² is +0.03, with z along the axis of Vzz; Au2's d orbitals hold 9.68 electrons, and dxy + dx²−y² − (dxz + dyz)/2 − dz² is +0.02, with z along the axis of Vzz; Au3's d orbitals hold 9.72 electrons, and dxy + dx²−y² − (dxz + dyz)/2 − dz² is +0.04, with z along the axis of Vzz. These counts move charge from anions to cations, so they compare only between sites with like neighbours, and to about 0.03 electron. A positive imbalance makes Vzz more positive, but uneven p orbitals, which aren't counted, often outweigh it.", "The gradient at Au1, Au2 and Au3 is less sure than the known error says. Those of linear gold(I) were 11 to 38% too small, and those of square-planar gold(III) up to 1.9 mm/s off, most of all where the measured one is near zero.", "At Sn and Sb, a coarser mesh of k-points may change the gradient by up to a quarter, or by 0.04 × 10²¹ V/m² where it is small."]}, "run_times": {"this_property": ["r²SCAN single point with electric field gradients (9 atoms, 2,312 k-points): 1.8 min on 16 vCPUs (Intel Xeon).", "r²SCAN single point with electric field gradients on a coarser k-mesh as a check (9 atoms, 1,014 k-points): 4.5 min on 4 vCPUs (Intel Xeon).", "r²SCAN single point (9 atoms, 500 k-points): 12 s on 16 vCPUs (AMD EPYC).", "Together these used 50 vCPU-minutes."]}}